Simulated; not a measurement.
{"formula": "YBiO2S", "space_group": "P2_1/m", "property": "refractive index and optical absorption", "method": {"name": "r²SCAN by independent particles, moved to HSE06's gap, without excitons, local fields, phonons or spin–orbit coupling", "program": "dft", "known_error": "In our tests on 54 crystals with direct gaps over 1.2 eV, it missed the refractive index measured below the gap by 3% on average, while Abbe numbers were about a quarter too high, and absorption near the edge was often only half the measured."}, "notes": ["If p, d or f levels of Bi form a band edge, spin–orbit coupling mixes them, which can brighten a weak or forbidden transition, though not one that parity forbids.", "The onsets share the error of HSE06's gap. In our tests on 56 compounds of Tl, Pb or Bi, HSE06 without spin–orbit coupling missed the measured gap by 0.5 eV on average, and was usually too wide.", "Coordinates of k are in the reciprocal axes of the conventional cell.", "The remaining notes are on the crystal's structure and ground state.", "Without spin–orbit coupling, the gap in r²SCAN of a compound of Pb, Bi or Po can be far wider than the real one, as it is in PbTe and Bi₂Te₃.", "With spin–orbit coupling a gap in r²SCAN is usually too narrow, so it needn't be nearer the real one than the gap without."], "caution": "Some of these results are doubtful; see the notes after them.", "structure": {"cell": {"a": 6.327, "b": 3.95, "c": 7.644, "beta": 105.76}, "sites": [["Y", "2e", 0.1957, 0.25, 0.4294], ["Bi", "2e", 0.1942, 0.25, 0.9095], ["O", "2e", 0.982, 0.25, 0.6301], ["O", "2e", 0.9947, 0.25, 0.119], ["S", "2e", 0.5609, 0.25, 0.3005]], "relaxed_in": "r²SCAN", "starting_structure": "a calculated one from the Alexandria database"}, "values": {"refractive_index_at_long_wavelengths": 2.41, "electronic_permittivity": 5.83, "refractive_index_at_589_nm": 2.54, "refractive_index_at_589_nm_by_polarisation": {"nearly perpendicular to the bc plane": 2.48, "along b": 2.49, "at 9° from c": 2.64}, "birefringence_at_long_wavelengths": 0.13, "birefringence_at_589_nm": 0.16, "abbe_number": 15, "onset_of_direct_absorption_at_1_per_μm_eV": 3.65, "onset_above_band_gap_eV": 0.66, "onset_of_direct_absorption_at_10_per_μm_eV": 3.99, "direct_absorption_at_589_nm_per_μm": 0, "efficiency_of_an_ideal_solar_cell_0.5_μm_thick_by_direct_absorption_percent": 0.6}, "ground_state": {"method": "r²SCAN", "program": "dft", "energy_above_hull_meV_per_atom": 50, "magnetic_order": "none"}, "notes_on_the_results": {"notes": ["Every transition is moved up by 0.50 eV, which makes the least direct gap 3.58 eV, as in HSE06. The band gap in HSE06 is 2.99 eV, and without phonons nothing is absorbed between the two.", "The transition across r²SCAN's least direct gap, at the zone-boundary point k = (0, 0, 0.5), is forbidden or nearly so: its Kane energy 2|p|²/m is under 0.01 eV. The first transition at that point whose mean Kane energy is 1 eV or more lies 0.50 eV higher.", "The polarisations' onsets lie close together: their spread, from where one reaches 1 per μm to where all do, is 0.06 eV.", "Up to 11 eV, the mean ε₂, smoothed by 0.1 eV, has a peak of 9.0 at 5.2 eV.", "Sunlight (AM1.5G) offers 1.9 mA/cm² above the band gap of 2.99 eV, of which a film 500 nm thick on a mirror, with no reflection at its front, absorbs 0.2 by direct transitions. With only the radiative loss of a perfect absorber with that gap, a film's efficiency would be 0.6%. With so indirect a gap a real film also absorbs with a phonon's help, as silicon does, and could be far more efficient.", "Spin–orbit coupling, which is left out, narrows the least direct gap by 0.48 eV, and may move the onsets by as much. A solar cell's efficiency could be far from this one."]}, "run_times": {"this_property": ["HSE06 single point with band energies (10 atoms, 50 k-points, bands at 8 k-points): 15 s on 16 vCPUs (AMD EPYC).", "r²SCAN single point with independent-particle optics (10 atoms, 96 k-points, 48-point k-mesh for the optics, 91 bands, k·p interpolation between the k-points): 45 s on 4 vCPUs (AMD EPYC).", "r²SCAN single point with independent-particle optics (10 atoms, 96 k-points, 1 k-point for the optics, 28 empty bands): 14 s on 4 vCPUs (AMD EPYC).", "Together these used 7.9 vCPU-minutes."]}}